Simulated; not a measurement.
{"formula": "S8O", "space_group": "Pca2_1", "property": "pair of antisites", "of": {"defect": "O and S on each other's sites", "ends_as": "another defect, in which an exchanged atom lies far from the site that it was given", "charge": 0}, "method": {"name": "r²SCAN+rVV10 supercell, relaxed in a fixed cell", "program": "dft", "known_error": "It wasn't checked against measurement; in our tests larger cells changed it by up to 0.52 eV, and may change it by more where the two atoms aren't neighbours or leave their sites."}, "notes": ["Two nearby atoms of unlike elements, from among O and S, were exchanged in a supercell of 72 atoms that repeats every 11.3 Å, and all atoms were relaxed in the fixed cell.", "Only the neutral defect was calculated, though in a crystal with a gap a charged one may cost less.", "An element's sites are numbered in the order in which the structure lists them.", "The remaining notes are on the crystal's structure and ground state.", "In a crystal of molecules, the gap in r²SCAN+rVV10 was typically 35 to 45% narrower than by G₀W₀ in our tests."], "values": {"energy_to_exchange_two_nearby_atoms_eV": 0.51}, "structure": {"cell": {"a": 13.177, "b": 8.01, "c": 7.91}, "sites": [["S", "4a", 0.0214, 0.0275, 0], ["S", "4a", 0.0311, 0.5342, 0.4914], ["S", "4a", 0.0915, 0.1406, 0.5696], ["S", "4a", 0.093, 0.3235, 0.3882], ["S", "4a", 0.121, 0.4524, 0.9201], ["S", "4a", 0.1457, 0.986, 0.1382], ["S", "4a", 0.2043, 0.5668, 0.0969], ["S", "4a", 0.2353, 0.8135, 0.9755], ["O", "4a", 0.1809, 0.8092, 0.8117]], "relaxed_in": "r²SCAN+rVV10", "starting_structure": "a measured one from the Crystallography Open Database"}, "ground_state": {"method": "r²SCAN+rVV10", "program": "dft", "energy_above_hull_meV_per_atom": 48, "magnetic_order": "none"}, "notes_on_the_results": {"notes": ["The cheapest pair is O–S6 (2.98 Å), whose exchange takes 0.51 eV.", "The exchanged S ends 0.8 Å from the site that it was given, so the energy is that of what the swap turns into, and not of a plain pair of antisites. The distances that shorten by 0.4 Å or more, to under 3.6 Å, are 1 O–S from 2.00 to 1.47 Å, 1 S–S from 3.11 to 2.33 Å, 1 S–S from 3.81 to 3.28 Å, 1 S–S from 4.15 to 3.43 Å, 1 S–S from 3.86 to 3.45 Å and 1 O–S from 3.61 to 3.19 Å. One S atom moves by 0.8 Å.", "The crystal's gap in r²SCAN+rVV10 is 2.43 eV, and the swap leaves no level deep in it, and no free electrons or holes. Its filled levels lie up to about 0.1 eV above the valence band.", "A learned potential (PET-OMat) gave DFT its first guesses, and found no other low minimum by pushing the atoms around this pair, leaving aside any in which it goes back. Also relaxed: O–S6 (3.02 Å), 0.21 eV higher; O–S7 (2.99 Å), 0.22 eV higher; O–S2 (4.17 Å), 0.56 eV higher; O–S3 (3.48 Å), 0.58 eV higher; O–S2 (3.89 Å), 0.60 eV higher; O–S4 (3.81 Å), 0.85 eV higher; O–S1 (3.11 Å), 0.98 eV higher; O–S5 (3.09 Å), 1.02 eV higher. A further pair was relaxed only with that potential, which puts O–S8 (1.48 Å) higher, though it can misrank them. The relaxation kept any symmetry that the pair has, which may be all that stops its atoms from going back."]}, "run_times": {"this_property": ["The learned potential PET-OMat, relaxations of a supercell with an antisite pair (72 atoms, 10 defect positions): 83 s on 16 vCPUs (AMD EPYC).", "r²SCAN+rVV10 relaxation in a fixed cell, 10 runs (72 atoms, 4 k-points): from 26 s to 60 s (both of those: 10 steps) on 16 vCPUs, summing to 6.8 min.", "r²SCAN+rVV10 single point, 19 runs (72 atoms): from 12 s to 43 s (both of those: 4 k-points, spin-polarised) on 16 vCPUs, summing to 6.8 min.", "r²SCAN+rVV10 single point, 2 runs (36 atoms): 15 s (8 k-points) and 30 s (16 k-points) on 4 vCPUs.", "Together these used 4.0 vCPU-hours.", "Its runs, timed or not, include those on the perfect crystal."]}}